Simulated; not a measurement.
{"formula": "TiCo4Ir", "space_group": "F-43m", "property": "plasma frequency and Fermi velocity", "method": {"name": "r²SCAN", "program": "The DFT code and BoltzTraP2 26.3.1", "known_error": "In our tests on 28 metals, its plasma frequencies missed the measured ones by 13% in the median and were mostly too high, most of all in the magnets Fe and FeSn, at 1.7 and 2.6 times the measured."}, "notes": ["BoltzTraP2 interpolated the bands from 104 irreducible k-points. The sums over the Fermi surface are at 300 K, without spin–orbit coupling. The plasma frequency is Drude's, unscreened. All electrons are taken to have one mean free path λ, which isn't calculated. Correlations that make electrons heavier are left out.", "These are the figures of the magnetic order that is given, and can change much with that order.", "The remaining notes are on the crystal's structure and ground state.", "r²SCAN puts the magnetic metals Cr, Fe and Co too low in energy beside many of their compounds, so one that has been made can seem unstable, most of all where that element is among its competing phases.", "r²SCAN can give a metal moments that are too large, or that the real one lacks, and can choose the wrong order."], "structure": {"cell": {"a": 6.624}, "sites": [["Ti", "4a", 0, 0, 0], ["Co", "16e", 0.6251, 0.6251, 0.6251], ["Ir", "4c", 0.25, 0.25, 0.25]], "relaxed_in": "r²SCAN", "starting_structure": "a calculated one from the Alexandria database"}, "values": {"plasma_frequency_eV": 2.94, "rms_fermi_velocity_1e5_m_per_s": 2.53, "resistivity_times_mean_free_path_1e-16_ohm_m2": 17.6, "spin_polarisation_of_current_percent": 67}, "ground_state": {"method": "r²SCAN", "program": "dft", "energy_above_hull_meV_per_atom": 73, "magnetic_order": "ferrimagnetic"}, "notes_on_the_results": {"notes": ["The mean plasma frequency is 2.69 eV for the majority spin and 1.20 eV for the minority spin, which add in squares. In these sums the two spins have 0.29 and 0.34 states per eV and atom, with root-mean-square velocities of 3.39 and 1.40 × 10⁵ m/s. With one relaxation time, the current's spin polarisation is 67%, in favour of the majority spin."]}, "run_times": {"this_property": ["r²SCAN single point with band energies, 2 runs (6 atoms, 11×11×11 k-mesh, spin-polarised): 20 s (bands at 45 k-points) and 24 s (bands at 104 k-points) on 4 vCPUs (AMD EPYC).", "r²SCAN single point with band energies (6 atoms, 11×11×11 k-mesh, bands at 320 k-points, spin-polarised): 23 s on 16 vCPUs (AMD EPYC).", "BoltzTraP2, band interpolation and Boltzmann transport, 2 runs (6 atoms, 11 bands): 10 s (45 irreducible k-points) and 11 s (104 irreducible k-points) on 4 vCPUs (AMD EPYC).", "Together these used 10 vCPU-minutes."]}}